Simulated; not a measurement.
{"formula": "Al2O3", "space_group": "C2/m", "property": "dielectric response", "method": {"name": "r²SCAN perturbation theory, at 0 K", "program": "dft", "known_error": "In our tests against measurements, in r²SCAN, electronic permittivities of main-group and closed-shell compounds were typically 4% too high (65 crystals), and static ones under 20 were 4% off (85, mostly measured at room temperature)."}, "notes": ["The indices and the reflectance, at normal incidence, hold well below the gap and above the vibrations, and the polarisability is by Clausius and Mossotti's relation. A single permittivity is a mean over directions, and the single index and the reflectance follow from the mean electronic permittivity. The principal indices are listed lowest first, and the birefringence is their spread.", "Tensors have x along a and y in the plane of a and b, and a Born tensor is that of the atom at its site's listed position, with a row for each direction of the field. An element's sites are numbered in the structure's order.", "The listed frequencies are harmonic, at Γ and transverse, with each degenerate set given once. Stability away from Γ wasn't calculated.", "The remaining notes are on the crystal's structure and ground state.", "A crystal with this formula and space group has been made, but this one began from another, predicted structure, and needn't have the same arrangement of atoms.", "The gap in r²SCAN is typically 20 to 30% too narrow, by our tests."], "structure": {"cell": {"a": 9.663, "b": 5.623, "c": 13.546, "beta": 90.57}, "sites": [["Al", "4e", 0.25, 0.25, 0], ["Al", "4i", 0.0027, 0, 0.1224], ["Al", "4i", 0.1664, 0, 0.6609], ["Al", "4i", 0.3246, 0, 0.2072], ["Al", "4i", 0.3329, 0, 0.4528], ["Al", "4i", 0.348, 0, 0.8396], ["Al", "8j", 0.0791, 0.2445, 0.34], ["O", "4i", 0.0037, 0, 0.7418], ["O", "4i", 0.1638, 0, 0.4063], ["O", "4i", 0.177, 0, 0.9165], ["O", "4i", 0.3211, 0, 0.0791], ["O", "4i", 0.3361, 0, 0.5874], ["O", "4i", 0.4945, 0, 0.7475], ["O", "8j", 0.0846, 0.2477, 0.5938], ["O", "8j", 0.0953, 0.2509, 0.0862], ["O", "8j", 0.2394, 0.2711, 0.2544]], "relaxed_in": "r²SCAN", "starting_structure": "a calculated one from the Alexandria database"}, "values": {"static_permittivity": 8.43, "electronic_permittivity": 2.98, "ionic_permittivity": 5.44, "refractive_index": 1.73, "principal_refractive_indices": [1.723, 1.728, 1.732], "birefringence": 0.009, "reflectance_below_the_gap": 0.071, "electronic_polarisability_Å3_per_formula_unit": 4.37, "static_permittivity_tensor": [[8.49, 0, 0.08], [0, 8.36, 0], [0.08, 0, 8.43]], "electronic_permittivity_tensor": [[2.98, 0, -0.01], [0, 3.0, 0], [-0.01, 0, 2.97]], "born_charges_e": [{"site": "Al1", "mean": 2.95, "tensor": [[2.67, 0.06, -0.16], [0.07, 3.06, -0.1], [-0.17, -0.13, 3.14]]}, {"site": "Al2", "mean": 2.8, "tensor": [[2.99, 0, 0], [0, 2.66, 0], [0.05, 0, 2.73]]}, {"site": "Al3", "mean": 2.93, "tensor": [[3.05, 0, 0.01], [0, 3.06, 0], [0.03, 0, 2.67]]}, {"site": "Al4", "mean": 2.87, "tensor": [[2.92, 0, 0.14], [0, 2.85, 0], [0.09, 0, 2.83]]}, {"site": "Al5", "mean": 2.8, "tensor": [[2.65, 0, 0], [0, 2.65, 0], [0.01, 0, 3.09]]}, {"site": "Al6", "mean": 2.92, "tensor": [[2.76, 0, -0.08], [0, 3.06, 0], [-0.1, 0, 2.94]]}, {"site": "Al7", "mean": 2.91, "tensor": [[3.01, -0.01, -0.02], [-0.02, 3.04, -0.01], [-0.02, -0.01, 2.68]]}, {"site": "O1", "mean": -1.97, "tensor": [[-1.88, 0, 0.05], [0, -1.86, 0], [0.03, 0, -2.17]]}, {"site": "O2", "mean": -1.87, "tensor": [[-1.96, 0, -0.37], [0, -1.94, 0], [-0.39, 0, -1.7]]}, {"site": "O3", "mean": -1.98, "tensor": [[-2.19, 0, -0.12], [0, -1.86, 0], [-0.08, 0, -1.91]]}, {"site": "O4", "mean": -1.86, "tensor": [[-1.51, 0, -0.24], [0, -1.95, 0], [-0.22, 0, -2.13]]}, {"site": "O5", "mean": -1.99, "tensor": [[-1.83, 0, 0], [0, -1.85, 0], [0.01, 0, -2.29]]}, {"site": "O6", "mean": -1.98, "tensor": [[-2.22, 0, -0.07], [0, -1.86, 0], [-0.11, 0, -1.86]]}, {"site": "O7", "mean": -1.87, "tensor": [[-1.95, -0.01, 0.19], [-0.01, -1.97, 0.33], [0.19, 0.35, -1.7]]}, {"site": "O8", "mean": -1.87, "tensor": [[-1.88, -0.32, 0.23], [-0.28, -1.98, -0.12], [0.23, -0.13, -1.75]]}, {"site": "O9", "mean": -1.97, "tensor": [[-1.91, 0.13, 0.02], [0.15, -2.1, -0.1], [0.02, -0.1, -1.9]]}], "infrared_active_frequencies_cm-1": [140, 140, 240, 241, 258, 266, 270, 282, 284, 307, 309, 318, 325, 331, 345, 350, 371, 380, 386, 404, 407, 408, 419, 424, 448, 467, 476, 490, 499, 502, 512, 522, 523, 532, 566, 575, 580, 585, 585, 602, 607, 617, 631, 631, 634, 643, 645, 656, 663, 667, 679, 707, 749, 773, 799, 804, 804, 819, 846, 917], "permittivity_that_each_adds": [0.0, 0.04, 0.03, 0.04, 0.0, 0.02, 0.01, 0.0, 0.13, 0.02, 0.0, 0.14, 0.01, 0.01, 0.0, 0.22, 0.09, 0.08, 0.01, 0.54, 0.05, 0.24, 0.22, 0.01, 0.0, 0.07, 0.05, 0.38, 0.6, 0.25, 0.44, 0.02, 0.42, 0.17, 0.07, 0.0, 0.0, 0.0, 0.01, 0.03, 0.01, 0.0, 0.01, 0.03, 0.01, 0.22, 0.04, 0.1, 0.06, 0.03, 0.11, 0.01, 0.07, 0.01, 0.11, 0.06, 0.07, 0.03, 0.03, 0.0], "other_optical_frequencies_cm-1": [102, 108, 206, 211, 229, 251, 276, 276, 290, 300, 315, 316, 331, 331, 343, 351, 352, 365, 384, 392, 405, 409, 416, 419, 431, 440, 469, 479, 496, 498, 502, 543, 556, 560, 567, 569, 578, 591, 595, 604, 606, 631, 640, 648, 654, 676, 684, 688, 690, 764, 790, 801, 805, 805, 840, 885, 909], "highest_polar_longitudinal_frequency_cm-1": 950}, "measured": ["Measured on Al2O3 (phase not stated): electronic permittivity 3.13.", "Measured on Al2O3 (phase not stated): electronic permittivity 3.05.", "Measured on Al2O3 (R-3c): electronic permittivity 3.1 (single crystal, 300 K).", "Measured on Al2O3 (corundum, R-3c): highest zone-centre phonon 751 cm⁻¹ (ceramic, Raman backscattering).", "Measured on Al2O3 (corundum, R-3c): refractive index 1.76 (average value).", "Measured on Al2O3 (corundum): refractive index 1.768 (white sapphire).", "Measured on Al2O3 (corundum, R-3c): refractive index 1.768 (at 589.3 nm, birefringent).", "Measured on Al2O3 (sapphire, R-3c): size of the birefringence 0.008 (single crystal, at 1053 nm).", "Measured on Al2O3 (sapphire, R-3c): size of the birefringence 0.0081 (single crystal, at 600 nm).", "Measured on Al2O3 (R-3c): static permittivity 9.4 (96% alumina ceramic).", "Measured on Al2O3 (R-3c): static permittivity 9.7 (at 10 GHz, substrate).", "Measured on Al2O3 (α, R-3c): static permittivity 10 (ceramic)."], "ground_state": {"method": "r²SCAN", "program": "dft", "energy_above_hull_meV_per_atom": 53, "magnetic_order": "none"}, "notes_on_the_results": {"notes": ["Of the 5.44 that the ions add to the mean permittivity, 0.60 comes from the vibration at 499 cm⁻¹ (kinetic energy 64% O and 36% Al), 0.54 from that at 404 cm⁻¹ (61% O and 39% Al) and 0.44 from that at 512 cm⁻¹ (62% O and 38% Al). The lowest vibration that adds 0.1 or more is at 284 cm⁻¹ (58% Al and 42% O), and adds 0.13. The polar vibrations' mean frequency, weighted by what each adds and taken over inverse squares, is 454 cm⁻¹. That leaves out those under 241 cm⁻¹, which together add only 0.07.", "The lowest optical vibration's kinetic energy is 55% Al and 45% O, and the highest one's 71% O and 29% Al.", "The structure's symmetry forbids piezoelectricity.", "The remaining notes are on the crystal's structure and ground state.", "The crystal lies 53 meV per atom above another structure of this formula, a measured one (COD 2300448) in space group R-3c."]}, "run_times": {"this_property": ["r²SCAN DFPT Γ-point phonons, permittivity and Born charges with their ground state (40 atoms, 32 k-points, further k-points of its own for the field's response): 59 s on 16 vCPUs (AMD EPYC)."]}}